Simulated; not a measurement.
{"formula": "W2MoTe4Se2", "space_group": "P-6m2", "property": "effective masses", "method": {"name": "r²SCAN+rVV10 without spin–orbit coupling or phonons, as the bare bands' conductivity masses, averaged over each edge's carriers at 300 K", "program": "The DFT code and BoltzTraP2 26.3.1", "known_error": "In our tests on two lead chalcogenides, of whose gaps spin–orbit coupling takes much, masses without it were about four times the measured ones or more."}, "notes": ["A carrier's mass is the harmonic mean over directions.", "The distance to the next band is the least at one k-point, among the states within 0.1 eV of the edge.", "Values are capped at 50 mₑ. A heavier mass is only rough, and the interpolation's noise can make it far too light.", "The remaining notes are on the crystal's structure and ground state.", "With spin–orbit coupling a gap in r²SCAN+rVV10 is usually too narrow, so it needn't be nearer the real one than the gap without."], "caution": "Some of these results are doubtful; see the notes after them.", "values": {"electron_mass_mₑ": 0.68, "electron_masses_by_direction_mₑ": {"in the ab plane": 0.46, "along c": "over 50"}, "electron_density_of_states_mass_mₑ": 1.5, "effective_density_of_conduction_states_at_300_K_per_cm3": 4.4e+19, "conduction_bottom_at": "H", "distance_to_the_next_conduction_band_eV": 1.14, "hole_mass_mₑ": 0.76, "hole_masses_by_direction_mₑ": {"in the ab plane": 0.52, "along c": 15}, "hole_density_of_states_mass_mₑ": 1.4, "effective_density_of_valence_states_at_300_K_per_cm3": 4.1e+19, "valence_top_at": "H", "distance_to_the_next_valence_band_eV": 0.04}, "structure": {"cell": {"a": 3.457, "c": 21.459}, "sites": [["W", "2g", 0, 0, 0.3161], ["Mo", "1c", "1/3", "2/3", 0], ["Te", "2h", "1/3", "2/3", 0.2307], ["Te", "2h", "1/3", "2/3", 0.4015], ["Se", "2g", 0, 0, 0.075]], "relaxed_in": "r²SCAN+rVV10", "starting_structure": "a calculated one from the Alexandria database"}, "ground_state": {"method": "r²SCAN+rVV10", "program": "dft", "energy_above_hull_meV_per_atom": 76, "magnetic_order": "none"}, "notes_on_the_results": {"notes": ["Spin–orbit coupling, which is left out, takes much of HSE06's gap, so the real masses may be far from these, and even several times lighter.", "Electrons, whose edge lies at H: 0.46 mₑ in the ab plane and over 100000 along c, with a harmonic mean of 0.68. Their density-of-states mass, with all bands and valleys, is 1.45 mₑ. At the edge's own wavevector, the next band lies 1.20 eV higher. Among the states within 0.1 eV of the edge, that vertical distance falls to about 1.14 eV.", "Spin–orbit coupling may invert these bands, which would make these masses false.", "The remaining notes are on the crystal's structure and ground state.", "Another structure of this formula, one from the Materials Project in space group P3m1, lies 24 meV per atom below the crystal.", "In r²SCAN+rVV10, a gap as narrow as this crystal's is often half the real one, or less."]}, "run_times": {"this_property": ["r²SCAN+rVV10 single point with band energies, 3 runs (9 atoms, 162 k-points): from 8 s (bands at 1 k-point) to 14 s (bands at 46 k-points) on 4 vCPUs (AMD EPYC), summing to 34 s.", "r²SCAN+rVV10 single point with band energies, 3 runs (9 atoms, 162 k-points): from 11 s (bands at 69 k-points) to 21 s (bands at 320 k-points) on 16 vCPUs, summing to 52 s.", "BoltzTraP2, band interpolation and Boltzmann transport (9 atoms, 3 bands, 125 irreducible k-points): 3 s on 4 vCPUs (AMD EPYC).", "Together these used 16 vCPU-minutes."]}}